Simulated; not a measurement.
{"film": "amorphous In–Ga–Zn oxide (In:Ga:Zn = 10:1:1)", "defect": "one added H", "method": "Plane-wave PAW DFT in VASP 6.6.1, with the potentials In_d, Ga_d_GW, Zn, O and H, at 450 eV, in a periodic amorphous cell of about 72 metal atoms, made self-consistent at the one k-point (¼, ¼, ¼). Each run begins with a rough one in PBEsol, which in a charged cell gives a BRMIX warning, as it starts from neutral atoms. Every run is a single point at a structure that r²SCAN relaxed in our DFT code, in a cell that a learned potential had quenched. A defect's structure is a minimum from a search about one site. It needn't be the lowest there, nor its charge the stable one. The cell has one defect for about 100 O, and a uniform background cancels any charge. Its O are matched to the perfect film's by the least movement, which also names any vacant site, and a distance from the defect is from the nearest of that site and its H. r²SCAN and LAK are meta-GGAs, and HSE06 is a screened hybrid. A shift is a core electron's binding energy, as XPS sees it, less its element's mean in the perfect cell. An initial-state shift has no hole, and is that of the depth of r²SCAN's 1s level, for the metals too. A shift with the hole comes from the cost in total energy of taking an electron from one atom's O 1s, In 3d, Ga 2p or Zn 2p shell and out of the cell, while the valence electrons relax, without spin, and the atoms and the other core electrons are held. That cost less the 1s level's depth is set against its mean over eight O, or two atoms of that metal, drawn at random from the perfect cell, and the difference is added to the initial-state shift. A defect's cell is aligned with the perfect one on the levels of the half of the atoms that lie furthest from the defect. The atoms described are any hydroxyl's O, the nearest metal to any H on metal and, where electrons are trapped, the nearby metal or pair of metals whose spheres gain most s electrons in r²SCAN. Beside an H, those must also match the metals that hold the electrons in our DFT code. If that leaves no O or no metal, the most changed one is added, which is that within 4 Å whose 1s level the defect moves most, up or down. In, Ga and Zn count as bonded to O within 2.65, 2.35 and 2.5 Å, and to H within 2.45, 2.2 and 2.25, and H to O within 1.3.", "film's_making": "The film is modelled by 7 cubic, periodic and stoichiometric cells of 177 atoms, with no surface and no hydrogen of their own. A learned potential cooled each from a melt, at 30 K/ps from 1,900 to 700 K, at no pressure. Most compositions were cooled more slowly, but those like this one then tend to crystallise. 1 more of this film's cells was dropped for beginning to crystallise. r²SCAN relaxed the cells to zero pressure, though a cube keeps a shear stress of about 1 GPa, and aged them: it put a vacancy (neutral, and +2) or a proton at each O, or a hydride beside each metal atom, relaxed, undid that and relaxed again, and kept any form that was over 0.04 eV lower with no O–O or metal–metal bond. A wider search can still find lower ones. A sputtered or ALD film isn't made so, and its structure may differ.", "known_errors": "An initial-state shift can have the wrong sign beside a defect: in our first 450 or so defects, r²SCAN's hole added 0.4 to 1.0 eV at a hydroxyl, and took 0.3 to 1.0 eV from a metal with trapped electrons, 0.2 ± 0.1 from a hydride's metal and 0.1 ± 0.2 from an O beside a vacancy. Beside a charged defect that was alone, with no free carriers, the shifts would be roughly 0.2 eV higher for each positive charge and lower for each negative one, which can be 100% of them, and that isn't added. The few drawn atoms leave the zero of the shifts with a hole unsure by about 0.04 eV, or 8% of a shift of 0.5 eV. In five defects' cells, a cutoff of 600 eV or four k-points moved r²SCAN's shifts by at most 0.01 eV, or 2% of their mean size. Between gases, such shifts were within about 5% of those of PySCF with all electrons, though each metal had only two or three gases. No larger cell was tried, and no second code has repeated a film.", "lab_check": "Against hydroxyls' measured O 1s shifts in eight crystalline hydroxides and oxyhydroxides, r²SCAN's were 14% (0.16 eV) off on average, mostly too small, which passes our bar of 25%. LAK's and HSE06's were 12% off. In amorphous InGaZnO₄, ZnGa₂O₄ and ZnAl₂O₄, seven separations of O 1s from a metal's line, less the same in that metal's own oxide, were 92% (0.23 eV) off in r²SCAN, which misses that bar, though the sources themselves scatter by 0.1 to 0.3 eV. The shifts of metal–metal bonds in GaSe and InSe had the right sign and were 33% too small, but are too few for a test. No shift at a vacancy or a hydride was checked.", "series": "XPS shifts: added H atoms in amorphous In–Ga–Zn oxide (In:Ga:Zn = 10:1:1)", "cell": {"name": "cell 2, site 94", "atoms_with_no_defect": "In60 Ga6 Zn6 O105", "side_Å": 13.31, "film's_density_g/cm³": 6.57}, "charge": "−1", "hydrogen_is": "H on metal", "atoms_within_4_Å_of_the_defect_or_described_below,_by_their_numbers_in_this_cell,_xyz_in_Å": "H 177: 0.00 0.00 0.00; In 16: 0.39 -1.06 1.48; In 30: 0.48 1.76 -1.30; In 13: 0.13 -1.71 -1.76; O 94: -0.26 0.19 -2.51; O 159: 2.46 -0.87 1.05; O 138: 0.01 -2.85 0.03; O 173: 0.27 2.81 0.55; O 146: -1.69 -1.70 1.92; O 109: 0.42 0.34 3.11; O 72: 2.62 1.48 -1.18; In 31: 0.67 2.25 2.48; O 168: 2.25 -1.77 -1.92; O 161: -2.14 -2.05 -1.88; In 54: 3.48 -0.43 -0.74; O 86: -1.40 2.85 -1.68; In 2: -2.13 -3.10 0.12; O 150: -3.34 0.81 -1.76; O 140: 0.80 -2.56 2.87; O 106: 2.83 1.84 2.11", "about_this_form": ["This form came from a search for H on metal, which usually isn't the lowest at this charge: in r²SCAN a hydroxyl beside a metal–metal bond is often lower.", "The film doesn't go back once this defect is undone, so its changes include a lasting rearrangement."], "atoms": [{"line": "O 1s of atom 86", "is": "the most changed O within 4 Å", "neighbours_(and_how_many_O_each_metal_has)": "Ga at 1.88 Å (4 O), In at 2.19 Å (6 O), In at 2.21 Å (5 O), In at 2.43 Å (5 O)", "from_the_defect_Å": 3.59, "in_the_perfect_film": "Ga at 1.89 Å (4 O), In at 2.27 Å (5 O), In at 2.28 Å (5 O), In at 2.29 Å (5 O)", "moved_from_there_Å": 0.51, "initial-state_shift_in_r²SCAN_eV": -0.12, "of_which_the_change_from_the_perfect_film_eV": -0.55, "shift_with_the_hole_eV": {"r²SCAN": 0.02, "LAK": -0.01, "HSE06": 0.02}}, {"line": "In 3d of atom 16", "is": "the nearest metal to an H on metal", "neighbours": "O at 2.09, 2.12, 2.15, 2.23 and 2.34 Å; H at 1.86 Å; nearest metal In at 3.19 Å", "from_the_defect_Å": 1.86, "in_the_perfect_film": "O at 2.10, 2.13, 2.16, 2.16, 2.22 and 2.32 Å; nearest metal In at 3.20 Å", "moved_from_there_Å": 0.12, "initial-state_shift_in_r²SCAN_eV": -0.44, "of_which_the_change_from_the_perfect_film_eV": 0.28, "shift_with_the_hole_eV": {"r²SCAN": -0.57, "LAK": -0.62, "HSE06": -0.61}}], "other_atoms_within_4_Å": {"columns": "the atom (and its neighbours), its distance from the defect in Å, its initial-state shift in r²SCAN, and the change in that from the perfect film, in eV", "rows": ["In 30 (5 O and 1 H, was 5 O) 2.24 0.07 -0.14", "In 13 (5 O, was 6 O) 2.46 0.05 0.48", "O 94 (In3) 2.53 -0.21 0.17", "O 159 (In3) 2.82 -0.73 0.12", "O 138 (In4) 2.85 0.21 0.29", "O 173 (In3) 2.87 -0.07 -0.09", "O 146 (In4) 3.07 -0.24 0.05", "O 109 (In3) 3.16 -0.22 0.04", "O 72 (In4) 3.23 -0.03 0.02", "In 31 (5 O) 3.41 -0.12 -0.01", "O 168 (In4) 3.45 0.25 0.12", "O 161 (In4) 3.51 0.27 0.12", "In 54 (6 O) 3.59 -0.42 0.15", "In 2 (6 O) 3.76 -0.08 0.10", "O 150 (In2Ga) 3.86 0.11 -0.06", "O 140 (In3) 3.93 -0.42 0.17", "O 106 (In4) 3.98 0.02 0.07"]}, "initial-state_shifts_in_r²SCAN_of_the_cell's_105_O": {"mean_change_from_the_perfect_film_of_the_13_within_4_Å_eV": 0.04, "greatest_eV": {"here": 0.85, "at_the_same_sites_in_the_perfect_film": 1.03}, "number_over_+0.8_eV": {"here": 1, "at_the_same_sites_in_the_perfect_film": 2}}, "rough_addition_to_the_shifts_beside_the_defect_if_it_were_alone,_with_no_background_or_free_carriers,_as_a_point_charge_in_the_film's_calculated_static_permittivity_eV": -0.17, "mean_seconds_for_one_hole_on_16_vCPUs,_with_the_last_two_starting_from_r²SCAN's_orbitals": {"the start in PBEsol": 333, "r²SCAN": 450, "LAK": 689, "HSE06": 3304}, "run_times": ["r²SCAN ground state, with core levels and field gradients, in VASP, 2 runs (177 to 178 atoms): 630 to 679 s each on 16 vCPUs (AMD EPYC, Intel Xeon).", "single points with a core hole in r²SCAN, then LAK, then HSE06, in VASP, 2 runs (178 atoms): 3,648 to 5,907 s each on 16 vCPUs (AMD EPYC, Intel Xeon).", "LAK ground state, with core levels and field gradients, in VASP (178 atoms): 845 s on 16 vCPUs (Intel Xeon).", "HSE06 ground state, with core levels and field gradients, in VASP (178 atoms): 3,464 s on 16 vCPUs (AMD EPYC)."]}